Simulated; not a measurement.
{"formula": "Eu2SiS4", "space_group": "P2_1/m", "property": "electronic permittivity and Born charges", "method": {"name": "HSE06 perturbation theory, with the ions held, on the structure from r²SCAN, in its magnetic order", "program": "dft", "known_error": "In our tests of HSE06 on 15 magnetic insulators, beside four in which it gave no value or didn't finish, the electronic permittivity was typically 6% from the measured one, and no crystal's mean error was much over 10%, except in two compounds of Eu, whose values were 20 and 51% too high."}, "notes": ["The indices and the reflectance, at normal incidence, hold well below the gap and above the vibrations, and the polarisability is by Clausius and Mossotti's relation. A single permittivity is a mean over directions, and the single index and the reflectance follow from the mean electronic permittivity. The principal indices are listed lowest first, and the birefringence is their spread.", "Tensors have x along a and y in the plane of a and b, and a Born tensor is that of the atom at its site's listed position, with a row for each direction of the field. An element's sites are numbered in the structure's order.", "The remaining notes are on the crystal's structure and ground state.", "r²SCAN can make the volume of a compound of divalent Eu 5% too small.", "r²SCAN puts europium's filled 4f states too high, so the real gap may be much wider than r²SCAN's.", "r²SCAN can choose the wrong magnetic order, or give one to a crystal that really has none."], "caution": "Some of these results are doubtful; see the notes after them.", "structure": {"cell": {"a": 6.547, "b": 6.584, "c": 8.09, "beta": 108.09}, "sites": [["Eu", "2e", 0.2175, 0.25, 0.0503], ["Eu", "2e", 0.2713, 0.25, 0.5693], ["Si", "2e", 0.7762, 0.25, 0.2012], ["S", "2e", 0.5821, 0.25, 0.3685], ["S", "2e", 0.6067, 0.25, 0.9317], ["S", "4f", 0.009, -0.0003, 0.7391]], "relaxed_in": "r²SCAN", "starting_structure": "a measured one from the Crystallography Open Database"}, "values": {"electronic_permittivity": 4.96, "refractive_index": 2.23, "principal_refractive_indices": [2.208, 2.22, 2.255], "birefringence": 0.046, "reflectance_below_the_gap": 0.145, "electronic_polarisability_Å3_per_formula_unit": 22.5, "electronic_permittivity_tensor": [[4.97, 0, -0.07], [0, 4.88, 0], [-0.07, 0, 5.04]], "born_charges_e": [{"site": "Eu1", "mean": 2.39, "tensor": [[2.64, 0, -0.25], [0, 2.39, 0], [-0.04, 0, 2.14]]}, {"site": "Eu2", "mean": 2.78, "tensor": [[2.5, 0, 0.09], [0, 2.59, 0], [-0.11, 0, 3.24]]}, {"site": "Si", "mean": 2.63, "tensor": [[2.8, 0, -0.02], [0, 2.37, 0], [-0.05, 0, 2.71]]}, {"site": "S1", "mean": -2.06, "tensor": [[-2.58, 0, 0.65], [0, -1.56, 0], [0.72, 0, -2.02]]}, {"site": "S2", "mean": -2.01, "tensor": [[-1.83, 0, -0.42], [0, -1.57, 0], [-0.49, 0, -2.63]]}, {"site": "S3", "mean": -1.86, "tensor": [[-1.77, 0.05, -0.03], [0.02, -2.11, 0.06], [-0.01, 0.02, -1.72]]}]}, "ground_state": {"method": "r²SCAN", "program": "dft", "energy_above_hull_meV_per_atom": 0, "magnetic_order": "ferromagnetic"}, "notes_on_the_results": {"notes": ["Where the gap without exact exchange is narrow or closed, as it is here, HSE06's electronic permittivity can be far off.", "The structure's stability wasn't tested in HSE06. In r²SCAN a vibration at Γ is imaginary, at 41i cm⁻¹."]}, "run_times": {"this_property": ["HSE06 single point (14 atoms, 24 k-points, spin-polarised): 45 s on 16 vCPUs (AMD EPYC).", "HSE06 DFPT permittivity and Born charges with their ground state (14 atoms, 24 k-points, further k-points of its own for the field's response, spin-polarised): 12 min on 32 vCPUs (AMD EPYC).", "Together these used 6.7 vCPU-hours."]}}